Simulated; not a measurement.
{"defect": "a vacancy of N", "place": "3.5 Å into the Al₀.₂₅Ga₀.₇₅N from interface 2, the N face, (000-1), of Al₀.₂₅Ga₀.₇₅N under Al₂O₃", "stack": "Al₂O₃ on Al₀.₂₅Ga₀.₇₅N(0001)", "series": ["the N vacancy in a stack of Al₂O₃ on Al₀.₂₅Ga₀.₇₅N(0001), by its depth at interface 2, the N face, (000-1), of Al₀.₂₅Ga₀.₇₅N under Al₂O₃"], "model": "The clean cell has 285 atoms and is 11.5 × 11.5 Å in the plane. It repeats 13 Å of Al₀.₂₅Ga₀.₇₅N and 11 Å of amorphous Al₂O₃, with no vacuum. The cell is a periodic stack of 13 Å of Al₀.₂₅Ga₀.₇₅N(0001), at GaN's r²SCAN lattice in the plane, and 11 Å of amorphous Al₂O₃, of about 3.2 g/cm³. The alloy's Al atoms lie at random, while its band edges are those of an ordered crystal. The channel's two faces have 12 N–Al, 10 Ga–O, 4 Al–O, 3 N–H and 1 Ga–H bonds. The film has just enough oxygen to close every shell. The learned potentials NEP89 and PET-MAD melted the film and cooled it over about 110 ps, with restraints that kept the faces' chosen bonds, the layers and a small dipole, and hindered its crystallising. It was chosen from several such quenches for a clean gap and a weak field in the channel, in r²SCAN, as Al₂O₃ on GaN(0001), whose elements were then changed. r²SCAN made and undid 24 defects in it, to let it settle, and relaxed its atoms and its period. A real interface has many local structures, and this is only one model. The disorder of so small a cell leaves a built-in field of about 0.6 V/nm in the film, in HSE06, which shifts its levels with depth. The Al₂O₃ has partly ordered, following the crystal, with its O in five planes, so it is no true glass, though its band edges are taken as the glass's.", "method": "Plane-wave PAW DFT in our DFT code, with waves that fade out about a cutoff of 510 eV and end at 561, the one k-point (¼, ¼, ¼) and 0.01 eV of Gaussian smearing. The meta-GGA r²SCAN and the screened hybrid HSE06 each relaxed all the atoms, at a fixed lattice. The learned potential PET-MAD, which knows no charge, relaxed 86 starts near this site and proposed 32 forms. Rough neutral single points, and then the relaxed states' orbitals, suggested which charges could be stable with the Fermi level between about -0.2 and 4.0 eV on HSE06's scale below. No charge past ±4 was tried, nor past ±2 in a cell that differs from the clean one only by an O atom or an added H. r²SCAN relaxed the likeliest forms, and some that were built by rule, with the charge +3, +2, +1, 0, −1, −2, −3 or −4. In each charge that it held, it also relaxed any new form among the lowest two that another learned potential found from those forms and 32 or more distortions. That search had two rounds, whose starts and forms are counted together, repeats included. The second had more and other distortions, and handed up to twice as many forms to r²SCAN. In the end, in the model of the images, one Gaussian and its dipole were replaced, unless that gave a lower energy, by three Gaussian charges of either sign, at the defect's centre and 4 Å above and below it, which add up to its own and are fitted to the far atoms' potential. The forms were then ranked again. HSE06 relaxed the lowest of them and further starts, with the charge +3, +2, +1, 0, −1 or −2. Each charge's lowest state was then solved again, in every functional, with a free spin and a search for lower electronic states. A charge counts only if it stays at the defect. Its periodic images are removed by this study's own solution of Komsa and Pasquarello's model, with a Gaussian charge and a fitted dipole between layers of calculated permittivity, lined up at the far atoms. As a check, HSE06 relaxed each state again in a cell of twice the area, without that search. A layer's band edges are calculated apart, in the same functional on a k-mesh, and lined up by the potential at its inner atoms. They are the bulk material's, and lack a thin layer's confinement, though a monolayer's are those of the lone sheet. A crystal's have r²SCAN's shift from spin–orbit coupling, which nothing else has, and a glass's lie in the tails of its bands. No energy has vibrations or temperature.", "known_errors": "Against 10 measured levels of dangling bonds at Si and SiC under SiO₂, HSE06 was 0.58 eV off on average (28% of the gap). That failed our check, as it did no better between like cases than predicting no change. On Si its +1/0 levels were on average 0.31 eV too low (28%), and its 0/−1 levels 0.13 eV too high (12%). On SiC those of a C adatom over a second-layer C, which may not be the measured centre, were 2.01 eV too high (62%). On the hollow site, which was tried afterwards, its +1/0 level was 0.43 eV too low (13%), and its 0/−1 level 0.92 eV too high (28%). Against 46 measured levels of main-group defects in bulk crystals, placed in the middle of such stacks' channels, HSE06 gave a value for 43, and was 0.13 eV off on average (7% of the gap). That missed our marks, but beat predicting no change between like cases. Against 24 measured levels of transition metals placed likewise, HSE06 was 0.18 eV off on average (13% of the gap). That passed our check. Against 9 measured levels in insulators, which are less surely assigned, HSE06 gave a value for 7, and was 0.54 eV off on average (8% of the insulator's calculated gap), mostly too low. That missed our marks, but beat predicting no change between like cases. Against 36 measured valence offsets at insulators, HSE06 was 0.73 eV off on average (36% of their size), mostly too low. That missed our marks, but beat predicting no change between like cases. HSE06's isotropic hyperfine couplings were a median of 22% from 9 measured ones. That missed our marks, but beat predicting no change between like cases. This stack's HSE06 barrier for holes from Al₀.₂₅Ga₀.₇₅N into amorphous Al₂O₃, at its (0001) face, is 0.77 eV (77%) under the median of 2 laboratories' measurements. This stack's HSE06 barrier for electrons from Al₀.₂₅Ga₀.₇₅N into amorphous Al₂O₃, at its (0001) face, is 0.64 eV (30%) under one laboratory's measurement. A 4×4 k-mesh moved r²SCAN's formation energies of seven defects by up to 0.03 eV (about 1%) in a stack on Si that is 12 Å wide, and a Si vacancy's by 0.18 eV (about 5%) in one of 11 Å. The search for forms had one round unless the method says two, and it can miss a lower one, above all in a glass. After one round, a harder search put some charge over 0.1 eV lower in r²SCAN in 18 of 70 random defects, by 0.55 eV on average (19% of those formation energies) and up to 1.3. After two, a third round did so in 8 of 50 others, by 0.47 eV on average (23% of those formation energies) and up to 1.0. A state with fewer than two unpaired electrons had our DFT code's light search for lower electronic states, and its standard one lowered none of 180 such states. In 139 defects, VASP's r²SCAN levels on the same structures differed by 0.02 eV on average (0.8% of the first layer's HSE06 gap).", "conventions": "Edges, levels and orbitals count from each functional's own valence edge of Al₀.₂₅Ga₀.₇₅N, where that layer comes nearest to the defect. A formation energy has the Fermi level there, and exchanges atoms with N₂ molecules. Atoms keep their numbers in the clean stack. The near atoms' places count from the defect's centre, with z across the layers. Each is at its periodic image nearest that, so a bond may cross the cell's edge. An IAO charge is an atom's charge in our DFT code's intrinsic atomic orbitals. A distortion includes any shift of whole layers against each other, which so small a cell can exaggerate.", "the_site_in_the_clean_stack_in_HSE06": {"atoms": [{"atom": "N40", "bonds_angstrom": ["Ga 1.943", "Ga 1.947", "Ga 1.947", "Ga 2.001"], "bond_angles_degrees": [107.5, 108.4, 109.6, 109.9, 110.6, 110.8], "iao_charge": -0.85}], "distances_between_its_neighbours_angstrom": [3.16, 3.18, 3.18, 3.18, 3.25, 3.25]}, "band_edges_eV": {"HSE06": {"Al₀.₂₅Ga₀.₇₅N": {"valence": 0.0, "conduction": 3.71}, "amorphous Al₂O₃": {"valence": -1.04, "conduction": 4.4}}, "HISS": {"Al₀.₂₅Ga₀.₇₅N": {"valence": 0.0, "conduction": 4.6}, "amorphous Al₂O₃": {"valence": -1.27, "conduction": 5.24}}, "TASK": {"Al₀.₂₅Ga₀.₇₅N": {"valence": 0.0, "conduction": 3.67}, "amorphous Al₂O₃": {"valence": -0.86, "conduction": 5.26}}, "r²SCAN": {"Al₀.₂₅Ga₀.₇₅N": {"valence": 0.0, "conduction": 2.89}, "amorphous Al₂O₃": {"valence": -0.77, "conduction": 3.6}}, "G₀W₀ from HSE06, in the bulk crystal, on HSE06's scale, with no like correction to the defect's levels": {"known_error": "G₀W₀'s edges aren't shown to be better than the hybrids'. It has no vertex terms or vibrations, its gap of Si is 1.41 eV, or 26% over the 1.12 measured at room temperature, and a start from r²SCAN made seven crystals' gaps 6 to 15% narrower.", "Al₀.₂₅Ga₀.₇₅N": {"valence": -0.83, "conduction": 3.65}}}, "lowest held charges as the Fermi level rises through the gap of Al₀.₂₅Ga₀.₇₅N": {"HSE06": ["+3", "+1", "0", "−1"], "HISS": ["+3", "+1", "−1"], "TASK": ["+3", "+1", "0", "−1"], "r²SCAN": ["+3", "+1", "0", "−1"]}, "charge_transition_levels": [{"charges": "+3/+2", "eV": {"HSE06": 1.01, "HISS": 1.44, "TASK": 0.4, "r²SCAN": 0.37}, "against Al₀.₂₅Ga₀.₇₅N": {"in the gap": ["HSE06", "HISS", "TASK", "r²SCAN"]}, "in_HSE06": {"both_charges_can_be_the_lowest": false, "mass_weighted_distortion_angstrom_root_u": 4.8, "note": "The two charges differ in their bonds, so the distortion and any relaxation energy include that rebonding, which may have a barrier.", "from the edges of Al₀.₂₅Ga₀.₇₅N, eV": {"over_valence": 1.01, "under_conduction": 2.7}, "from the edges of amorphous Al₂O₃, eV": {"over_valence": 2.05, "under_conduction": 3.38}, "at the fixed atoms of charge +3": {"vertical_level_eV": 2.1, "relaxation_energy_eV": 1.09}, "at the fixed atoms of charge +2": {"vertical_level_eV": -0.04, "relaxation_energy_eV": 1.05}, "eV in a cell of twice the area": 1.05}}, {"charges": "+3/+1", "eV": {"HSE06": 0.89, "HISS": 1.36, "TASK": 0.29, "r²SCAN": 0.3}, "against Al₀.₂₅Ga₀.₇₅N": {"in the gap": ["HSE06", "HISS", "TASK", "r²SCAN"]}, "in_HSE06": {"both_charges_can_be_the_lowest": true, "mass_weighted_distortion_angstrom_root_u": 8.6, "note": "The two charges differ in their bonds, so the distortion and any relaxation energy include that rebonding, which may have a barrier.", "from the edges of Al₀.₂₅Ga₀.₇₅N, eV": {"over_valence": 0.89, "under_conduction": 2.82}, "from the edges of amorphous Al₂O₃, eV": {"over_valence": 1.93, "under_conduction": 3.51}, "eV in a cell of twice the area": 0.91}}, {"charges": "+2/+1", "eV": {"HSE06": 0.77, "HISS": 1.28, "TASK": 0.18, "r²SCAN": 0.22}, "against Al₀.₂₅Ga₀.₇₅N": {"in the gap": ["HSE06", "HISS", "TASK", "r²SCAN"]}, "in_HSE06": {"both_charges_can_be_the_lowest": false, "mass_weighted_distortion_angstrom_root_u": 4.4, "note": "The two charges differ in their bonds, so the distortion and any relaxation energy include that rebonding, which may have a barrier.", "from the edges of Al₀.₂₅Ga₀.₇₅N, eV": {"over_valence": 0.77, "under_conduction": 2.94}, "from the edges of amorphous Al₂O₃, eV": {"over_valence": 1.81, "under_conduction": 3.63}, "at the fixed atoms of charge +2": {"vertical_level_eV": 1.87, "relaxation_energy_eV": 1.1}, "at the fixed atoms of charge +1": {"vertical_level_eV": -0.17, "relaxation_energy_eV": 0.94}, "eV in a cell of twice the area": 0.78}}, {"charges": "+1/0", "eV": {"HSE06": 3.32, "HISS": 3.88, "TASK": 2.89, "r²SCAN": 2.64}, "against Al₀.₂₅Ga₀.₇₅N": {"in the gap": ["HSE06", "HISS", "TASK", "r²SCAN"]}, "in_HSE06": {"both_charges_can_be_the_lowest": true, "mass_weighted_distortion_angstrom_root_u": 3.5, "from the edges of Al₀.₂₅Ga₀.₇₅N, eV": {"over_valence": 3.32, "under_conduction": 0.4}, "from the edges of amorphous Al₂O₃, eV": {"over_valence": 4.36, "under_conduction": 1.08}, "at the fixed atoms of charge +1": {"vertical_level_eV": 4.11, "relaxation_energy_eV": 0.79}, "at the fixed atoms of charge 0": {"vertical_level_eV": 2.38, "relaxation_energy_eV": 0.94}, "eV in a cell of twice the area": 3.33}}, {"charges": "0/−1", "eV": {"HSE06": 3.34, "HISS": 3.86, "TASK": 2.91, "r²SCAN": 2.77}, "against Al₀.₂₅Ga₀.₇₅N": {"in the gap": ["HSE06", "HISS", "TASK", "r²SCAN"]}, "in_HSE06": {"both_charges_can_be_the_lowest": true, "mass_weighted_distortion_angstrom_root_u": 2.9, "from the edges of Al₀.₂₅Ga₀.₇₅N, eV": {"over_valence": 3.34, "under_conduction": 0.37}, "from the edges of amorphous Al₂O₃, eV": {"over_valence": 4.38, "under_conduction": 1.05}, "at the fixed atoms of charge 0": {"vertical_level_eV": 4.15, "relaxation_energy_eV": 0.81}, "at the fixed atoms of charge −1": {"vertical_level_eV": 2.5, "relaxation_energy_eV": 0.84}, "eV in a cell of twice the area": 3.34}}], "U = E(q+1) + E(q−1) − 2E(q), in eV, by q": {"+2": {"HSE06": -0.24, "HISS": -0.16, "TASK": -0.22, "r²SCAN": -0.15}, "+1": {"HSE06": 2.55, "HISS": 2.6, "TASK": 2.7, "r²SCAN": 2.42}, "0": {"HSE06": 0.03, "HISS": -0.02, "TASK": 0.03, "r²SCAN": 0.13}}, "charge_states": [{"charge": "+3", "formation_energy_eV": {"HSE06": -1.14, "HISS": -2.14, "r²SCAN": 0.83}, "in_HSE06": {"net_spin_moment_mu_B": 0, "atoms": [{"atom": "Ga52", "bonds_angstrom": {"N36": 1.907, "N35": 1.921, "N67": 1.992, "N7": 2.196}, "bond_angles_degrees": [82.5, 83.8, 103.7, 105.4, 128.9, 160.4], "iao_charge": 0.87, "iao_charge_in_the_clean_stack": 0.84}, {"atom": "Ga56", "bonds_angstrom": {"N41": 1.857, "N44": 1.859, "N71": 1.862}, "bond_angles_degrees": [117.3, 117.5, 119.6], "iao_charge": 0.89, "iao_charge_in_the_clean_stack": 0.85}, {"atom": "Ga55", "bonds_angstrom": {"N70": 1.864, "N39": 1.868, "N43": 1.873}, "bond_angles_degrees": [117.0, 117.2, 121.0], "iao_charge": 0.89, "iao_charge_in_the_clean_stack": 0.85}, {"atom": "Ga25", "bonds_angstrom": {"N7": 1.856, "N11": 1.901, "N10": 1.934, "O219": 2.248}, "bond_angles_degrees": [79.6, 98.9, 111.9, 114.9, 120.0, 120.6], "iao_charge": 0.89, "iao_charge_in_the_clean_stack": 0.83}, {"atom": "N7", "bonds_angstrom": {"Ga25": 1.856, "Al20": 1.895, "Ga21": 1.958, "Ga52": 2.196}, "bond_angles_degrees": [88.0, 88.4, 115.8, 116.3, 117.3, 125.6], "iao_charge": -0.9, "iao_charge_in_the_clean_stack": -0.92}, {"atom": "Al202", "bonds_angstrom": {"O265": 1.732, "O219": 1.752, "O243": 1.825, "O198": 1.854}, "bond_angles_degrees": [92.4, 98.0, 100.2, 117.9, 124.1, 124.6], "iao_charge": 1.34, "iao_charge_in_the_clean_stack": 1.25}, {"atom": "Al173", "bonds_angstrom": {"O201": 1.728, "O172": 1.802, "O221": 1.827, "O263": 1.87}, "bond_angles_degrees": [86.0, 92.0, 96.1, 114.5, 118.3, 127.1], "iao_charge": 1.33, "iao_charge_in_the_clean_stack": 1.31}, {"atom": "O265", "bonds_angstrom": {"Al202": 1.732, "Al257": 1.792}, "bond_angles_degrees": [107.2], "iao_charge": -0.9, "iao_charge_in_the_clean_stack": -0.89}], "distances_across_the_defect_angstrom": {"Ga52–Ga25": 3.61, "Ga52–Ga56": 3.79, "Ga52–Ga55": 3.81, "Ga56–Ga55": 3.86, "Ga55–Ga25": 4.0, "Ga56–Ga25": 4.03}, "new_bonds_angstrom": {"N7–Ga52": 2.2, "Ga25–O219": 2.25}, "broken_bonds_angstrom": {"N7–Al202": 3.5, "Al173–O265": 2.31}, "largest_move_of_a_host_atom_angstrom": {"within 5 Å": 0.96, "beyond": 0.41}, "localised_orbitals": [{"eV": 1.92, "spin": "both", "filling": 0.0, "share_on_the_near_atoms": 0.84, "largest_shares": {"Ga55": 0.18, "Ga56": 0.18, "Ga52": 0.12, "N7": 0.06}}, {"eV": 4.08, "spin": "both", "filling": 0.0, "share_on_the_near_atoms": 0.59, "largest_shares": {"Ga55": 0.18, "Ga56": 0.11, "N41": 0.04, "Ga52": 0.04}}, {"eV": 4.29, "spin": "both", "filling": 0.0, "share_on_the_near_atoms": 0.59, "largest_shares": {"Ga52": 0.17, "Ga56": 0.11, "N67": 0.04, "N44": 0.04}}], "included_correction_for_periodic_images_eV": 1.17, "near_atoms_angstrom": {"Ga52": [-2.05, -0.63, 0.48], "Ga56": [0.51, 2.15, 0.81], "Ga55": [1.63, -1.55, 0.81], "N7": [-1.68, -0.54, -1.69], "Ga25": [-0.08, -0.08, -2.49], "N67": [-1.73, -0.52, 2.44], "N44": [2.2, 2.26, 0.04], "N39": [0.82, -3.06, 0.07], "N10": [1.38, -1.34, -2.53], "N41": [-0.91, 3.06, 0.03], "N11": [0.44, 1.75, -2.64], "Ga85": [0.0, -0.01, 3.2], "N43": [3.13, -0.76, 0.01], "N71": [0.41, 1.82, 2.64], "N70": [1.4, -1.27, 2.64], "N36": [-3.22, 0.84, 0.13], "N35": [-2.31, -2.49, 0.1], "Ga21": [-3.11, 0.8, -1.81], "Al20": [-2.22, -2.35, -1.8], "O219": [-0.41, -1.02, -4.5], "O198": [-1.29, 1.42, -4.73], "Al202": [-1.86, -0.29, -5.18], "O243": [-3.47, -1.0, -4.7], "O265": [-2.12, -0.03, -6.87], "Al257": [-1.13, 1.38, -7.35], "O221": [-3.67, -2.69, -6.73], "O172": [-4.93, 0.29, -7.01], "Al173": [-4.01, -1.13, -7.62], "O201": [-3.25, -1.01, -9.16], "O263": [5.91, -1.97, -8.22]}}, "change of HSE06's formation energy in a cell of twice the area, eV": -0.06, "higher_forms_without_the_electronic_search": {"r²SCAN": [{"eV_higher": 0.23, "net_spin_moment_mu_B": 0, "new_bonds_angstrom": {"N11–Ga56": 2.35}, "broken_bonds_angstrom": {"N11–Al251": 3.4}}]}}, {"charge": "+2", "formation_energy_eV": {"HSE06": -0.12, "HISS": -0.7, "r²SCAN": 1.2}, "in_HSE06": {"net_spin_moment_mu_B": 1, "atoms": [{"atom": "Ga52", "bonds_angstrom": {"N36": 1.904, "N35": 1.92, "N67": 1.942}, "bond_angles_degrees": [107.8, 110.0, 120.7], "iao_charge": 0.8, "iao_charge_in_the_clean_stack": 0.84}, {"atom": "Ga56", "bonds_angstrom": {"N71": 1.898, "N44": 1.898, "N41": 1.899}, "bond_angles_degrees": [112.2, 113.6, 114.3], "iao_charge": 0.76, "iao_charge_in_the_clean_stack": 0.85}, {"atom": "Ga55", "bonds_angstrom": {"N70": 1.901, "N39": 1.909, "N43": 1.913}, "bond_angles_degrees": [112.8, 113.5, 115.1], "iao_charge": 0.75, "iao_charge_in_the_clean_stack": 0.85}, {"atom": "Ga25", "bonds_angstrom": {"N7": 1.82, "N11": 1.882, "N10": 1.923}, "bond_angles_degrees": [116.0, 119.9, 123.2], "iao_charge": 0.84, "iao_charge_in_the_clean_stack": 0.83}, {"atom": "N7", "bonds_angstrom": {"Ga25": 1.82, "Al20": 1.838, "Ga21": 1.893}, "bond_angles_degrees": [118.1, 118.7, 122.2], "iao_charge": -0.93, "iao_charge_in_the_clean_stack": -0.92}, {"atom": "Al202", "bonds_angstrom": {"O219": 1.717, "O265": 1.772, "O243": 1.843, "O198": 1.872}, "bond_angles_degrees": [95.4, 95.6, 98.6, 117.0, 123.8, 124.0], "iao_charge": 1.33, "iao_charge_in_the_clean_stack": 1.25}], "distances_across_the_defect_angstrom": {"Ga56–Ga55": 3.42, "Ga52–Ga55": 3.49, "Ga52–Ga56": 3.5, "Ga52–Ga25": 3.55, "Ga55–Ga25": 3.67, "Ga56–Ga25": 3.67}, "broken_bonds_angstrom": {"N7–Al202": 3.05}, "largest_move_of_a_host_atom_angstrom": {"within 5 Å": 0.52, "beyond": 0.38}, "hirshfeld_spins": {"Ga55": 0.18, "Ga56": 0.17, "Ga52": 0.12, "N7": 0.07}, "hyperfine_couplings_MHz": [{"atom": "Ga55", "isotope": "Ga-69", "isotropic": 199.4, "principal_values": [159.6, 159.8, 278.8]}, {"atom": "Ga56", "isotope": "Ga-69", "isotropic": 167.7, "principal_values": [130.2, 130.3, 242.6]}, {"atom": "Ga52", "isotope": "Ga-69", "isotropic": 96.7, "principal_values": [74.1, 74.7, 141.3]}, {"atom": "Ga25", "isotope": "Ga-69", "isotropic": -34.5, "principal_values": [-37.1, -36.3, -30.2]}], "localised_orbitals": [{"eV": 0.25, "spin": "up", "filling": 1.0, "share_on_the_near_atoms": 0.84, "largest_shares": {"Ga55": 0.17, "Ga56": 0.16, "Ga52": 0.11, "N7": 0.09}}, {"eV": 1.64, "spin": "down", "filling": 0.0, "share_on_the_near_atoms": 0.86, "largest_shares": {"Ga55": 0.17, "Ga56": 0.17, "Ga52": 0.13, "N7": 0.06}}, {"eV": 3.65, "spin": "up", "filling": 0.0, "share_on_the_near_atoms": 0.61, "largest_shares": {"Ga52": 0.17, "Ga56": 0.15, "Ga55": 0.04, "N44": 0.04}}, {"eV": 3.77, "spin": "up", "filling": 0.0, "share_on_the_near_atoms": 0.77, "largest_shares": {"Ga55": 0.24, "Ga56": 0.12, "Ga52": 0.11, "N43": 0.05}}], "included_correction_for_periodic_images_eV": 0.52, "near_atoms_angstrom": {"Ga56": [0.47, 1.92, 0.75], "Ga55": [1.45, -1.36, 0.75], "Ga52": [-1.95, -0.6, 0.62], "Ga25": [-0.05, -0.02, -2.32], "N7": [-1.78, -0.56, -2.12], "N67": [-1.75, -0.52, 2.55], "N39": [0.82, -3.03, 0.07], "N44": [2.21, 2.28, 0.06], "N10": [1.34, -1.33, -2.55], "N41": [-0.89, 3.05, 0.05], "N11": [0.45, 1.77, -2.61], "N43": [3.11, -0.75, 0.01], "N71": [0.41, 1.82, 2.64], "Ga85": [0.01, 0.0, 3.23], "N36": [-3.14, 0.8, 0.1], "N70": [1.39, -1.26, 2.65], "N35": [-2.26, -2.41, 0.07], "Ga21": [-3.1, 0.77, -1.85], "Al20": [-2.23, -2.32, -1.86], "O219": [-0.39, -1.2, -4.84], "O198": [-1.29, 1.37, -4.75], "Al202": [-1.86, -0.36, -5.16], "O243": [-3.53, -1.02, -4.73], "O265": [-2.24, -0.02, -6.85]}}, "change of HSE06's formation energy in a cell of twice the area, eV": -0.03}, {"charge": "+1", "formation_energy_eV": {"HSE06": 0.65, "HISS": 0.58, "r²SCAN": 1.43}, "in_HSE06": {"net_spin_moment_mu_B": 0, "atoms": [{"atom": "Ga52", "bonds_angstrom": {"N36": 1.941, "N67": 1.943, "N35": 1.965}, "bond_angles_degrees": [107.5, 109.6, 109.9], "iao_charge": 0.66, "iao_charge_in_the_clean_stack": 0.84}, {"atom": "Ga56", "bonds_angstrom": {"N71": 1.937, "N44": 1.94, "N41": 1.942}, "bond_angles_degrees": [107.7, 108.7, 108.9], "iao_charge": 0.67, "iao_charge_in_the_clean_stack": 0.85}, {"atom": "Ga55", "bonds_angstrom": {"N70": 1.943, "N39": 1.951, "N43": 1.958}, "bond_angles_degrees": [108.3, 108.5, 109.4], "iao_charge": 0.65, "iao_charge_in_the_clean_stack": 0.85}, {"atom": "Ga25", "bonds_angstrom": {"N7": 1.877, "N11": 1.887, "N10": 1.929}, "bond_angles_degrees": [114.8, 118.0, 120.1], "iao_charge": 0.81, "iao_charge_in_the_clean_stack": 0.83}], "distances_across_the_defect_angstrom": {"Ga56–Ga55": 3.09, "Ga52–Ga55": 3.12, "Ga52–Ga56": 3.15, "Ga52–Ga25": 3.41, "Ga55–Ga25": 3.5, "Ga56–Ga25": 3.51}, "largest_move_of_a_host_atom_angstrom": {"within 5 Å": 0.29, "beyond": 0.13}, "localised_orbitals": [{"eV": 0.12, "spin": "both", "filling": 1.0, "share_on_the_near_atoms": 0.8, "largest_shares": {"Ga55": 0.14, "Ga56": 0.13, "Ga52": 0.13, "N67": 0.04}}, {"eV": 3.85, "spin": "both", "filling": 0.0, "share_on_the_near_atoms": 0.65, "largest_shares": {"Ga52": 0.18, "Ga56": 0.14, "Ga55": 0.07, "N35": 0.05}}, {"eV": 4.07, "spin": "both", "filling": 0.0, "share_on_the_near_atoms": 0.75, "largest_shares": {"Ga55": 0.23, "Ga56": 0.14, "Ga52": 0.08, "N41": 0.05}}, {"eV": 4.29, "spin": "both", "filling": 0.0, "share_on_the_near_atoms": 0.6, "largest_shares": {"Ga25": 0.2, "Ga52": 0.06, "N10": 0.06, "Ga56": 0.05}}], "included_correction_for_periodic_images_eV": 0.14, "near_atoms_angstrom": {"Ga55": [1.31, -1.22, 0.7], "Ga52": [-1.74, -0.53, 0.65], "Ga56": [0.43, 1.75, 0.7], "Ga25": [-0.07, -0.02, -2.28], "N39": [0.83, -3.01, 0.07], "N36": [-3.06, 0.76, 0.05], "N44": [2.2, 2.27, 0.08], "N41": [-0.87, 3.04, 0.06], "N10": [1.32, -1.32, -2.55], "N67": [-1.74, -0.51, 2.6], "N43": [3.08, -0.75, 0.02], "N11": [0.44, 1.77, -2.6], "N35": [-2.22, -2.32, 0.0], "N71": [0.41, 1.81, 2.64], "N7": [-1.85, -0.56, -2.59], "N70": [1.38, -1.25, 2.64], "Ga85": [0.02, 0.01, 3.26]}}, "change of HSE06's formation energy in a cell of twice the area, eV": -0.02}, {"charge": "0", "formation_energy_eV": {"HSE06": 3.96, "HISS": 4.47, "r²SCAN": 4.07}, "in_HSE06": {"net_spin_moment_mu_B": 1, "atoms": [{"atom": "Ga52", "bonds_angstrom": {"N36": 1.956, "N35": 1.984, "N67": 2.016}, "bond_angles_degrees": [103.4, 106.1, 110.2], "iao_charge": 0.58, "iao_charge_in_the_clean_stack": 0.84}, {"atom": "Ga56", "bonds_angstrom": {"N44": 1.95, "N71": 1.955, "N41": 1.996}, "bond_angles_degrees": [103.9, 105.7, 109.7], "iao_charge": 0.61, "iao_charge_in_the_clean_stack": 0.85}, {"atom": "Ga55", "bonds_angstrom": {"N70": 1.963, "N43": 1.967, "N39": 2.007}, "bond_angles_degrees": [104.5, 106.8, 109.5], "iao_charge": 0.61, "iao_charge_in_the_clean_stack": 0.85}, {"atom": "Ga25", "bonds_angstrom": {"N11": 1.943, "N7": 1.946, "N10": 1.983}, "bond_angles_degrees": [107.2, 113.9, 115.1], "iao_charge": 0.65, "iao_charge_in_the_clean_stack": 0.83}], "distances_across_the_defect_angstrom": {"Ga56–Ga55": 2.89, "Ga52–Ga25": 3.01, "Ga52–Ga55": 3.09, "Ga52–Ga56": 3.12, "Ga55–Ga25": 3.33, "Ga56–Ga25": 3.34}, "largest_move_of_a_host_atom_angstrom": {"within 5 Å": 0.16, "beyond": 0.07}, "hirshfeld_spins": {"Ga25": 0.15, "Ga52": 0.14, "Ga56": 0.13, "Ga55": 0.12}, "hyperfine_couplings_MHz": [{"atom": "Ga52", "isotope": "Ga-69", "isotropic": 785.1, "principal_values": [751.8, 752.6, 850.8]}, {"atom": "Ga56", "isotope": "Ga-69", "isotropic": 675.5, "principal_values": [643.3, 644.7, 738.5]}, {"atom": "Ga55", "isotope": "Ga-69", "isotropic": 618.6, "principal_values": [588.6, 589.6, 677.7]}, {"atom": "Ga25", "isotope": "Ga-69", "isotropic": 563.9, "principal_values": [523.4, 525.8, 642.6]}], "localised_orbitals": [{"eV": 0.05, "spin": "up", "filling": 1.0, "share_on_the_near_atoms": 0.73, "largest_shares": {"Ga55": 0.11, "Ga52": 0.1, "Ga56": 0.1, "Ga25": 0.06}}, {"eV": 0.36, "spin": "down", "filling": 1.0, "share_on_the_near_atoms": 0.8, "largest_shares": {"Ga55": 0.13, "Ga52": 0.12, "Ga56": 0.12, "Ga25": 0.07}}, {"eV": 2.69, "spin": "up", "filling": 1.0, "share_on_the_near_atoms": 0.85, "largest_shares": {"Ga25": 0.14, "Ga52": 0.14, "Ga56": 0.13, "Ga55": 0.12}}, {"eV": 3.92, "spin": "down", "filling": 0.0, "share_on_the_near_atoms": 0.77, "largest_shares": {"Ga52": 0.14, "Ga25": 0.13, "Ga56": 0.12, "Ga55": 0.11}}, {"eV": 4.38, "spin": "up", "filling": 0.0, "share_on_the_near_atoms": 0.45, "largest_shares": {"Ga52": 0.07, "Ga25": 0.07, "Ga55": 0.06, "Ga56": 0.06}}, {"eV": 4.54, "spin": "up", "filling": 0.0, "share_on_the_near_atoms": 0.67, "largest_shares": {"Ga55": 0.12, "Ga56": 0.11, "Ga52": 0.1, "Ga25": 0.07}}], "included_correction_for_periodic_images_eV": 0.0, "near_atoms_angstrom": {"Ga52": [-1.69, -0.53, 0.5], "Ga55": [1.34, -1.11, 0.72], "Ga56": [0.52, 1.67, 0.73], "Ga25": [-0.16, -0.05, -2.05], "N39": [0.84, -2.95, 0.1], "N67": [-1.7, -0.5, 2.51], "N41": [-0.82, 3.0, 0.08], "N10": [1.3, -1.31, -2.51], "N11": [0.43, 1.73, -2.58], "N36": [-3.08, 0.76, 0.02], "N44": [2.25, 2.31, 0.09], "N43": [3.14, -0.74, 0.02], "Ga85": [0.04, 0.01, 3.24], "N35": [-2.24, -2.36, -0.04], "N71": [0.44, 1.83, 2.68], "N70": [1.41, -1.25, 2.68], "N7": [-1.91, -0.57, -2.74]}}, "change of HSE06's formation energy in a cell of twice the area, eV": -0.01, "higher_forms_without_the_electronic_search": {"r²SCAN": [{"eV_higher": 0.22, "net_spin_moment_mu_B": 1}]}}, {"charge": "−1", "formation_energy_eV": {"HSE06": 7.31, "HISS": 8.33, "r²SCAN": 6.84}, "in_HSE06": {"net_spin_moment_mu_B": 0, "atoms": [{"atom": "Ga52", "bonds_angstrom": {"N36": 1.977, "N35": 2.009, "N67": 2.125, "Ga25": 2.686}, "bond_angles_degrees": [97.7, 98.4, 98.7, 101.5, 110.2, 147.9], "iao_charge": 0.51, "iao_charge_in_the_clean_stack": 0.84}, {"atom": "Ga56", "bonds_angstrom": {"N44": 1.964, "N71": 1.977, "N41": 2.065, "Ga55": 2.683}, "bond_angles_degrees": [97.1, 98.8, 100.5, 102.1, 110.1, 146.1], "iao_charge": 0.55, "iao_charge_in_the_clean_stack": 0.85}, {"atom": "Ga55", "bonds_angstrom": {"N43": 1.983, "N70": 1.987, "N39": 2.08, "Ga56": 2.683}, "bond_angles_degrees": [97.9, 97.9, 100.9, 103.5, 110.0, 144.5], "iao_charge": 0.55, "iao_charge_in_the_clean_stack": 0.85}, {"atom": "Ga25", "bonds_angstrom": {"N7": 1.999, "N11": 2.003, "N10": 2.042, "Ga52": 2.686}, "bond_angles_degrees": [84.0, 101.1, 111.2, 111.6, 121.5, 126.0], "iao_charge": 0.52, "iao_charge_in_the_clean_stack": 0.83}], "distances_across_the_defect_angstrom": {"Ga56–Ga55": 2.68, "Ga52–Ga25": 2.69, "Ga52–Ga55": 3.07, "Ga52–Ga56": 3.1, "Ga55–Ga25": 3.27, "Ga56–Ga25": 3.27}, "new_bonds_angstrom": {"Ga25–Ga52": 2.69, "Ga55–Ga56": 2.68}, "largest_move_of_a_host_atom_angstrom": {"within 5 Å": 0.33, "beyond": 0.17}, "localised_orbitals": [{"eV": 0.39, "spin": "both", "filling": 1.0, "share_on_the_near_atoms": 0.74, "largest_shares": {"Ga52": 0.1, "Ga55": 0.1, "Ga56": 0.1, "Ga25": 0.07}}, {"eV": 2.8, "spin": "both", "filling": 1.0, "share_on_the_near_atoms": 0.85, "largest_shares": {"Ga25": 0.14, "Ga52": 0.13, "Ga56": 0.12, "Ga55": 0.12}}, {"eV": 5.0, "spin": "both", "filling": 0.0, "share_on_the_near_atoms": 0.35, "largest_shares": {"Ga52": 0.07, "Ga55": 0.05, "Ga25": 0.04, "Ga56": 0.04}}, {"eV": 5.13, "spin": "both", "filling": 0.0, "share_on_the_near_atoms": 0.62, "largest_shares": {"Ga56": 0.12, "Ga55": 0.11, "Ga52": 0.08, "Ga25": 0.06}}], "included_correction_for_periodic_images_eV": 0.11, "near_atoms_angstrom": {"Ga52": [-1.64, -0.52, 0.33], "Ga55": [1.36, -0.99, 0.76], "Ga56": [0.6, 1.58, 0.76], "Ga25": [-0.26, -0.07, -1.93], "N67": [-1.67, -0.5, 2.45], "N39": [0.85, -2.91, 0.12], "N41": [-0.79, 2.96, 0.1], "N10": [1.28, -1.3, -2.5], "N11": [0.41, 1.7, -2.57], "N36": [-3.11, 0.77, 0.0], "Ga85": [0.05, 0.02, 3.23], "N44": [2.28, 2.33, 0.1], "N43": [3.18, -0.74, 0.03], "N35": [-2.25, -2.39, -0.06], "N71": [0.46, 1.85, 2.72], "N70": [1.44, -1.26, 2.72], "N7": [-1.96, -0.59, -2.83]}}, "change of HSE06's formation energy in a cell of twice the area, eV": -0.01, "higher_forms_without_the_electronic_search": {"r²SCAN": [{"eV_higher": 0.43, "net_spin_moment_mu_B": 0, "new_bonds_angstrom": {"Ga25–Ga56": 2.76, "Ga52–Ga55": 2.66}}, {"eV_higher": 0.58, "net_spin_moment_mu_B": 0, "new_bonds_angstrom": {"Ga25–Ga55": 2.76, "Ga52–Ga56": 2.65}}]}}], "HSE06's levels beyond that range, without the electronic search, eV": {"−1/−2": 4.61}, "charges_tried_and_not_held": {"r²SCAN": {"−4": "an electron lay in the stack's own empty states, wholly or in part"}}, "agreement_of_the_functionals": {"formation_energies_of_one_sign": "3 of 5"}, "run_times": ["r²SCAN relaxation in our DFT code, 40 runs (284 to 285 atoms): 55 to 1,969 s each on 16 vCPUs (AMD EPYC, AMD EPYC 9755, Intel Xeon).", "search of the defect's forms with the learned potential PET-MAD, 2 runs (284 atoms): 409 to 431 s each on 16 vCPUs (AMD EPYC).", "r²SCAN single point with a search for lower states in our DFT code, 6 runs (284 to 285 atoms): 111 to 245 s each on 16 vCPUs (AMD EPYC, Intel Xeon).", "r²SCAN rough single points on the proposed forms in our DFT code, 4 runs (284 atoms): 131 to 172 s each on 16 vCPUs (AMD EPYC).", "relaxations with a learned potential, and not DFT, 10 runs (284 atoms): 7 to 16 s each on one shared H100.", "HSE06 relaxation in our DFT code, 4 runs (284 to 285 atoms): 322 to 902 s each on 16 vCPUs (AMD EPYC, Intel Xeon).", "HSE06 single point with a search for lower states in our DFT code (285 atoms): 36 s on one H200.", "HSE06 relaxation in our DFT code, 3 runs (284 atoms): 514 to 1,035 s each on 32 vCPUs (AMD EPYC 9755, Intel Xeon).", "HSE06 single point with a search for lower states in our DFT code, 13 runs (284 atoms): 555 to 1,584 s each on 32 vCPUs (AMD EPYC, Intel Xeon).", "HISS single point with a search for lower states in our DFT code, 5 runs (284 atoms): 744 to 1,494 s each on 32 vCPUs (AMD EPYC, Intel Xeon).", "HISS single point with a search for lower states in our DFT code (285 atoms): 59 s on one H200.", "TASK single point with a search for lower states in our DFT code, 6 runs (284 to 285 atoms): 141 to 1,194 s each on 16 vCPUs (AMD EPYC, Intel Xeon).", "HSE06 relaxation in our DFT code (570 atoms): 31 s on one H200.", "HSE06 relaxation in our DFT code, 5 runs (569 atoms): 37 to 83 s each on one H100."]}